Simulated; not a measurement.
{"formula": "HfH2", "space_group": "I4/mmm", "property": "phonon-limited electrical resistivity", "method": {"name": "Harmonic phonons and their coupling to the electrons by linear response in PBEsol, with spin–orbit coupling, and then the Boltzmann equation, whose result our own script scales to the converged plasma energy", "program": "dft", "known_error": "In our tests on 16 heavy metals it gave 0.6 to 1.3 times the measured resistivities, and typically 0.85 times."}, "notes": ["The mesh of phonons stands for a supercell 13 Å wide. The electrons' smearing of 0.4 eV, with which the phonons were calculated, can hide a weak charge-density wave. For the sums over the Fermi surface, the phonons and their coupling were interpolated onto a much denser mesh.", "The resistivity that is given without an axis is the inverse of the conductivity's mean over directions, the mean free path is a mean too, and the plasma energy a root mean square.", "In our tests on 19 superconductors, which were without spin–orbit coupling, λ in PBEsol missed the value inferred from experiment by a factor of 1.4 on average.", "It's in PBEsol since we don't run r²SCAN's linear response with spin–orbit coupling."], "caution": "Some of these results are doubtful; see the notes after them.", "values": {"resistivity_300K_microohm_cm": 15, "resistivity_by_axis_300K_microohm_cm": {"a": 15, "c": 14}, "resistivity_rise_300K_percent_per_K": 0.39, "resistivity_77K_microohm_cm": 2.8, "resistivity_of_8nm_wire_along_best_of_three_axes_300K_microohm_cm": 38, "current_weighted_mean_free_path_300K_nm": 17, "drude_lifetime_300K_fs": 27, "electronic_thermal_conductivity_by_wiedemann_franz_300K_W_per_m_K": 50, "plasma_energy_eV": 3.5, "plasma_energy_by_axis_eV": {"a": 3.5, "c": 3.6}, "root_mean_square_fermi_speed_1e6_m_per_s": 0.53, "states_of_both_spins_at_fermi_level_per_eV_per_atom": 0.14, "electron_phonon_coupling_lambda": 0.19, "transport_electron_phonon_coupling": 0.2, "phonon_energy_below_which_half_of_the_transport_coupling_lies_meV": 14, "phonon_energy_below_which_half_of_the_resistivity_at_77K_lies_meV": 11}, "structure": {"cell": {"a": 3.465, "c": 4.308}, "sites": [["Hf", "2a", 0, 0, 0], ["H", "4d", 0, 0.5, 0.25]], "relaxed_in": "r²SCAN", "starting_structure": "a measured one from the Crystallography Open Database"}, "ground_state": {"method": "r²SCAN", "program": "dft", "energy_above_hull_meV_per_atom": 0, "magnetic_order": "none"}, "notes_on_the_results": {"notes": ["The values aren't for the structure given, but for the one to which it relaxes again in PBEsol without spin–orbit coupling, where its volume is 1.7% smaller.", "The density of states is averaged over much less than 0.1 eV, and a mean over that range differs from it.", "In μΩ cm, the resistivity is 1207 times the transport coupling, λ_tr, over the square of the plasma energy in eV, times 0.78 for how fully 300 K excites the phonons, and times 0.98 for the rest: the current favours the states that scatter least, and the bands change within kT of the Fermi level. The rise with temperature and the value at 77 K are by Ziman's formula, which at 77 K lay 10 to 80% above the full Boltzmann equation in our tests.", "The wire is a square one along c, the best of three directions at right angles, whose walls scatter every electron diffusely. Wires in other directions may differ: in our two tests on cubic metals, they gave up to 7% more in NiAl, and about twice as much in ReO₃.", "The mean free path isn't scaled to the converged plasma energy, and its convergence with the mesh for the Fermi surface wasn't checked. With an eighth of the points on the mesh for the Fermi surface, the resistivity comes out 3% higher, and changes by up to 3% along single directions, and the wire's differs by 1%. The full mesh's density of states is within 3% of the converged one. The phonons' own mesh wasn't refined."]}, "run_times": {"this_property": ["PBEsol single point (3 atoms, 7×7×7 k-mesh): 4 s on 4 vCPUs (Intel Xeon).", "PBEsol relaxation, 2 runs (3 atoms): 5 s (12×12×12 k-mesh, 6 steps) and 13 s (8,192 k-points, 8 steps) on 4 vCPUs (Intel Xeon).", "PBEsol+SOC DFPT electron–phonon coupling with its ground state, Boltzmann resistivity and Eliashberg equations (3 atoms, 12×12×12 k-mesh, 4×4×4 q-mesh, 30×30×30 fine k- and q-mesh): 11 min on 60 vCPUs (AMD EPYC).", "Together these used 11 vCPU-hours."]}}